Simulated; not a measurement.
{"formula": "CsTmCdTe3", "space_group": "Cmcm", "property": "the gap's shift by zero-point motion and by warming, and its slope", "method": {"name": "the gap with temperature, starting from the crystal as relaxed in r²SCAN+rVV10", "program": "VASP 6.6.1; our DFT code; the learned potential PET-OMat", "settings": {"functional": "r2SCAN"}, "run_in": "r²SCAN", "in_general": "Second-order perturbation theory (Allen, Heine and Cardona, non-adiabatic) shifts the ground state's band edges by PBEsol's or r²SCAN's harmonic phonons, corrected for long polar waves. Thermal expansion comes from a learned potential, which relaxes the crystal itself, and its effect from the ground state's method. Anharmonicity, spin–orbit coupling and excitons are omitted. PBE's zero-point shifts mostly lie within 25% of measured ones (Miglio and others, 2020), and slopes are usually too gentle. A run that names no functional takes r²SCAN where the tool allows that for the crystal, and otherwise PBEsol. In our tests on 15 crystals, r²SCAN's zero-point shifts were 40% over measured ones at the median. PBEsol's shifts are ABINIT's or Quantum ESPRESSO 7.5's, with our own pseudopotentials. r²SCAN's are VASP's, from displaced supercells. Our scripts join the sums and work out α, the expansion, supercells' force constants and, outside ABINIT, the longest waves.", "caveats": ["Its expansion is a learned potential's. Such potentials' expansions are typically 10 to 20% off measurement, and they often err on which axis expands more.", "Our PAW files hold the 4f electrons of Tm in the core, as those of a trivalent ion, so its 4f moments and levels are left out unless a method treats that shell by name."]}, "caution": "Some of these results are doubtful; see the notes after them.", "values": {"zero-point_shift_of_the_gap_with_r²SCAN's_phonons_in_meV": null, "shift_of_the_gap_at_300_K_from_the_static_crystal's_with_r²SCAN's_phonons_in_meV": null, "change_of_the_gap_with_temperature_near_300_K_with_r²SCAN's_phonons_in_meV/K": null, "change_of_the_gap_with_temperature_near_300_K_at_a_fixed_lattice_with_r²SCAN's_phonons_in_meV/K": -0.342, "zero-point_shift_of_the_gap_at_a_fixed_lattice_with_r²SCAN's_phonons_in_meV": -72, "shift_of_the_gap_at_300_K_at_a_fixed_lattice_with_r²SCAN's_phonons_in_meV": -152, "band_gap_at_300_K_with_r²SCAN's_phonons_in_eV": null, "Fröhlich_coupling_α_of_the_more_strongly_coupled_carrier_with_r²SCAN's_phonons": 1.8}, "structure": {"cell": {"a": 4.453, "b": 16.736, "c": 11.683}, "sites": [["Cs", "4c", 0, 0.2509, 0.25], ["Tm", "4a", 0, 0, 0], ["Cd", "4c", 0, 0.5418, 0.25], ["Te", "4c", 0, 0.9363, 0.25], ["Te", "8f", 0, 0.3766, 0.5427]], "relaxed_in": "r²SCAN+rVV10", "starting_structure": "a measured one from the Crystallography Open Database"}, "notes_on_the_results": {"notes": ["The gap with temperature, by the non-adiabatic theory of Allen, Heine and Cardona in VASP, with r²SCAN's electrons and harmonic phonons in the ground state's own cell. Between the ground state's band edges this calculation has a gap of 1.87 eV.", "At a fixed lattice, zero-point motion moves the valence edge (at Γ) by +35 meV and the conduction edge (at the zone-boundary point k = (0, 1, 0)) by −37, and so the gap by −72. At 300 K these are +72, −80 and −152 meV.", "For comparison, the long-range field of polar phonons alone would bind a hole by 26 meV (α = 1.7, with ⟨√m⟩² = 0.53 electron masses), and an electron by 28 meV (α = 1.8, with ⟨√m⟩² = 0.59 electron masses). That is Fröhlich's αħω, with ε∞ = 6.1, ε₀ = 11.6 and a mean polar phonon of 16 meV. The Born charges and ε∞ are by perturbation theory in our DFT code, with r²SCAN.", "The phonons' mean energy is 11 meV. The atoms' root mean square displacements along one axis at 0 and 300 K are, in pm: Cd 4.6 and 13.4; Te 4.1 and 11.9; Cs 5.1 and 16.1; Tm 3.9 and 11.7.", "The thermal expansion is by the quasi-harmonic approximation to first order, in the learned potential PET-OMat, on a structure that the potential relaxed and DFT didn't. Put on the ground state's own cell, it changes the volume by +0.38% at 0 K and +2.67% at 300 K, by which temperature it has changed a by +0.31%, b by +1.43% and c by +0.91%. In r²SCAN+rVV10 that moves the gap by +8 and +44 meV, with a slope of +0.128 meV/K near 300 K. Such potentials' expansions are typically 10 to 20% off measurement, and they often err on which axis expands more. No other learned potential that this tool uses knows all its elements, to check that by.", "At a fixed lattice, the gap changes by −0.342 meV/K near 300 K. With the expansion's +8 and +44 meV, its shifts at 0 and 300 K would be −64 and −108 meV, with a slope of −0.215 meV/K, but those totals count as no value.", "The phonons were calculated in one supercell, of 72 atoms and with one wave vector for its electrons, and interpolated to a mesh of 16×16×6, with a correction for longer polar waves. Halving that mesh moves the shifts at 0 and 300 K by 24 and 22 meV, and the slope by 0.02 meV/K. The sum's broadening, of 20 meV, makes the polar phonons' part of the slope a tenth or two too steep. Spin–orbit coupling is left out, which with Te can change an edge and its shift."]}, "run_times": {"this_calculation": ["Our DFT code, r²SCAN single point (12 atoms, 48 k-points): 11 s on 4 vCPUs (AMD EPYC).", "Our DFT code, r²SCAN DFPT permittivity and Born charges with their ground state (12 atoms, 48 k-points, 256-point k-mesh for the field's response in a reduced basis): 3.6 min on 16 vCPUs (AMD EPYC).", "The learned potential PET-OMat, relaxation, and quasi-harmonic phonons in supercells (12-atom unit cell): 94 s on 4 vCPUs (AMD EPYC).", "Our DFT code, r²SCAN+rVV10 single point, 2 runs (12 atoms, 120 k-points): 13 to 14 s each on 4 vCPUs (AMD EPYC).", "Our DFT code, r²SCAN+rVV10 single point, 2 runs (12 atoms, 120 k-points): 7 to 8 s each on 16 vCPUs (AMD EPYC).", "Our DFT code, r²SCAN+rVV10 single point with band energies, 2 runs (12 atoms, 24 k-points, bands at 54 k-points): 8 to 9 s each on 16 vCPUs (AMD EPYC).", "Our DFT code, r²SCAN+rVV10 single point with band energies, 2 runs (12 atoms, 24 k-points, bands at 21 k-points): 13 s each on 4 vCPUs (AMD EPYC)."]}}